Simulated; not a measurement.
{"formula": "Y2Co2Zn", "space_group": "C2/c", "property": "Bader charges", "method": {"name": "r²SCAN, with Bader's analysis of the density", "program": "our DFT code", "known_error": "In our tests on over 100 crystals, our DFT code's and VASP's mean charges of an element differed by 0.01 e in the median, and by about 0.3 e at most, in perchlorates, where our DFT code's match a calculation with all the electrons."}, "notes": ["A Bader charge is not an oxidation state: in a salt it's usually smaller, and in an alloy it also counts how the atoms share the space.", "Our own script averages the atoms' charges, and gives any maximum of the density on a bond between two like atoms of a non-metal or metalloid to those atoms.", "Electrons between the atoms, as in an electride, count as an atom's unless the density has a maximum there.", "The remaining notes are on the crystal's structure and ground state.", "r²SCAN puts the magnetic metals Cr, Fe and Co too low in energy beside many of their compounds, so one that has been made can seem unstable, most of all where that element is among its competing phases.", "r²SCAN can give a metal moments that are too large, or that the real one lacks, and can choose the wrong order."], "values": {"mean_charges_e": {"Y": 1.49, "Co": -1.17, "Zn": -0.64}, "mean_basin_volumes_Å3": {"Y": 16.4, "Co": 20.2, "Zn": 19.9}}, "structure": {"cell": {"a": 9.495, "b": 5.38, "c": 7.509, "beta": 103.94}, "sites": [["Y", "8f", 0.1461, 0.1476, 0.1453], ["Co", "8f", 0.1478, 0.3481, 0.5056], ["Zn", "4e", 0, 0.628, 0.25]], "relaxed_in": "r²SCAN", "starting_structure": "a calculated one from the Alexandria database"}, "ground_state": {"method": "r²SCAN", "program": "our DFT code", "energy_above_hull_meV_per_atom": 86, "magnetic_order": "antiferromagnetic"}, "notes_on_the_results": {"notes": ["The remaining notes are on the crystal's structure and ground state.", "Another structure of this formula, one from Alexandria in space group Immm, lies 31 meV per atom below the crystal."]}, "run_times": {"this_property": ["Our DFT code, r²SCAN single point with Bader charges (10 atoms, 480 k-points, spin-polarised): 2.4 min on 16 vCPUs (AMD EPYC)."]}}